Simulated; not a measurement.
{"formula": "La5RuGe2", "space_group": "Pbam", "property": "orbital make-up of the electronic states", "method": {"name": "r²SCAN, with Löwdin's projections of the states", "program": "our DFT code", "known_error": "In our tests on 61 crystals, our DFT code and VASP agreed within 0.05 eV on a centre and 1 point on a share nine times in ten, but another choice of orbitals often changes a share by 10 to 60% of itself, and typically moves a centre by 0.1 eV, or by 0.3 for an early metal's d and 0.7 for a metal's p."}, "notes": ["Our DFT code projects the states on free atoms' orbitals, made orthogonal by Löwdin's method, and our own script averages over energy, so counts and shares are approximate.", "A shell's centre is the mean energy of the middle 80% of its filled states, over all its element's atoms, and its marks are the means around their 10% and 90% points. Its count includes its share of the bonds, so a formally empty shell has one too.", "Energies are from the Fermi level, and states are counted down to −12 eV, or −17 for La 5d, Ge 4s and Ge 4p. A shell may have gaps between its marks, so its centre is a mean and needn't be a level. Weight in a distant band can pull a mark far out, and the centre too.", "Densities of states are of both spins, and are converged to about 5%, except beside narrow peaks and in dips. Those at the Fermi level are averaged over about 0.1 eV, so beside a steep edge they take in its tail.", "The rest of the states lies in shells that aren't named, such as most elements' outer s, or in no orbital, as between the atoms. Most metals' empty p shells aren't projected on, so their neighbours' counts and shares take in part of that weight.", "The d shell of La is wide enough to take in part of the neighbours' states, so its weight in the filled states and at the Fermi level can be too high.", "The f shell of La is empty in the free atom, so its count is mixed in from other states, and its weight in the filled states and at the Fermi level depends much on the projection."], "caution": "The crystal's structure or ground state is in some doubt; see the notes after the results.", "structure": {"cell": {"a": 8.138, "b": 12.182, "c": 4.663}, "sites": [["La", "2a", 0, 0, 0], ["La", "4g", 0.1344, 0.2973, 0], ["La", "4h", 0.1959, 0.5707, 0.5], ["Ru", "2c", 0, 0.5, 0], ["Ge", "4h", 0.0817, 0.8307, 0.5]], "relaxed_in": "r²SCAN", "starting_structure": "a calculated one from the Alexandria database"}, "values": {"filled_shells": {"La 5d": {"electrons_per_atom": 2.1, "centre_eV": -1.74, "lower_mark_eV": -4.4, "upper_mark_eV": -0.3}, "La 4f": {"electrons_per_atom": 0.2, "centre_eV": -1.46, "lower_mark_eV": -2.9, "upper_mark_eV": -0.3}, "Ru 4d": {"electrons_per_atom": 7.4, "centre_eV": -2.24, "lower_mark_eV": -2.7, "upper_mark_eV": -1.5}, "Ge 4s": {"electrons_per_atom": 1.4, "centre_eV": -7.76, "lower_mark_eV": -8.1, "upper_mark_eV": -7.2}, "Ge 4p": {"electrons_per_atom": 3.0, "centre_eV": -1.58, "lower_mark_eV": -2.6, "upper_mark_eV": -0.7}}, "states_at_the_fermi_level_per_eV_per_atom": 0.83, "mean_states_per_eV_per_atom_in_ranges_from_the_fermi_level": {"−1.5 to 0 eV": 0.76, "−0.3 to 0 eV": 0.65, "0 to 0.3 eV": 0.91, "0 to 1.5 eV": 1.04}, "shares_at_the_fermi_level_percent": {"La 5d": 72, "La 4f": 7, "Ge 4p": 6, "Ru 4d": 4, "the rest": 11}, "states_at_the_fermi_level_per_eV_per_atom_of_its_element": {"La 5d": 0.96, "La 4f": 0.088, "Ru 4d": 0.26, "Ge 4s": 0.006, "Ge 4p": 0.19}}, "ground_state": {"method": "r²SCAN", "program": "our DFT code", "energy_above_hull_meV_per_atom": 11, "magnetic_order": "none"}, "notes_on_the_results": {"notes": ["Within 1.5 eV of the Fermi level the density of states, per eV and atom and averaged over about 0.1 eV, is highest (1.40) at +1.15 eV. Within 1.5 eV of the Fermi level it is lowest (0.41) at −0.35 eV.", "The remaining notes are on the crystal's structure and ground state.", "The crystal lies 11 meV per atom above another structure of this formula, one built by analogy with a form of Ce₅RuGe₂, in space group Pnma."]}, "run_times": {"this_property": ["Our DFT code, r²SCAN single point with density of states (16 atoms, 120 k-points, 672-point k-mesh for the density of states): 97 s on 16 vCPUs (AMD EPYC)."]}}